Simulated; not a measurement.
{"film": "CoSi2", "face": "CoSi₂(110)", "precursor": "CoCl2", "co_reactants": ["Si2Cl6", "H2"], "about": "A calculated cycle of thermal atomic layer deposition (ALD), in growth on one face of the film itself, so it says nothing of nucleation on another material. Its values are calculated, and use a measurement only where they say so. The precursor and the process may never have been tried, and volatility wasn't calculated. * marks an adsorbed species, (g) a gas and (s) a solid. Formulas show which atoms are joined, and no multiple bonds.", "caveat": "In rev-vdW-DF2's tests of this slab with Cl, CO and an adatom, a finer k-mesh than the energies' moved an energy of adsorption by up to 0.03 eV (1.8%), a wider cell (where the site was the same) by 0.02 eV (1.3%), and more held layers by 0.03 eV (1.8%), where the percentages are of those energies' mean size.", "series": ["Thermal ALD on CoSi₂(110) with Si2Cl6 and then H2, in which the metal's precursor changes", "Thermal ALD on CoSi₂(110) from CoCl2, in which the co-reactant changes", "Thermal ALD from CoCl2 and Si2Cl6 and then H2, in which the film or its face changes"], "conditions": "CoCl2 at 10 Pa for 2 s, then Si2Cl6 at 100 Pa for 10 s, then H2 at 100 Pa for 10 s, each followed by 5 s in vacuum. Single CoCl2 units are in equilibrium with larger molecules, which are taken to land as such units with no barrier.", "method": {"slab": "The slab was cut from the crystal at rev-vdW-DF2's lattice (a = 5.349 Å), and is 7.6 Å thick, with its lowest 60% of atoms held and Co and Si outermost. In rev-vdW-DF2 its surface energy is 16% above that of the lowest face that was tried, (111), at chemical potentials midway between those of the film's equilibria with its two neighbouring solids.", "dft": "Plane-wave PAW DFT in our DFT code. Each adsorbed fragment and each step was calculated alone on a slab about 11 to 14 Å wide. Learned potentials proposed poses and paths, and rev-vdW-DF2 gave the structures and the adsorbates' harmonic vibrations. r²SCAN+rVV10, optB88-vdW and RPBE are single points on those. optB88-vdW is close kin to rev-vdW-DF2, so their agreement shows little. RPBE has no dispersion, and can leave a molecule unbound on those structures, which acts as a false barrier to its landing, so its kinetics means little for bulky precursors.", "network": "The steps were listed by rule: the loss of each ligand, the scissions of small fragments, chosen transfers of H and of ligands, and the ways to volatile products. A step outside that list may be faster. A metal complex or silane that any of our cycles doses is taken only in the pose in which it lands, even where a step makes it on the face. Some have a form that is lower by 0.2 to about 2 eV, so such a step can be far too slow.", "rates": "Harmonic transition-state theory, on the adsorbates' own modes less a saddle's lowest, with those under 50 cm⁻¹ raised to that, and ideal gases with their full entropy. There's no tunnelling, and equivalent paths count once. Diffusion and a molecule's landing in its adsorbed state are assumed to have no barrier. An atom joins or leaves a solid, with no barrier, as a bare adatom. On a flat face a lone one usually lies well above the solid, so the last ligand may leave more easily at a real step or island. A metal atom can also do so with one of the face's O, as at a kink, and in a further run with one halogen. Either can give etching, which may or may not be real. Where DFT's layers of a compound film's own elements, or of Al or Zn, gather into islands, atoms also pass straight between those and the solids, which can speed etching as well as growth, though a step's values are a lone adatom's. Other atoms first have to leave theirs.", "simulation": "Our own mean-field rate equations, with 15 sites a nm² and nothing fitted to measurements, ran from the clean face for up to 100 cycles. Residues can go on building up for thousands, so even a growth that isn't marked as still changing may later fall, or stop. By-products never return, one with a metal, Si or B but no C or H leaves no faster than its vapour pressure in that functional allows (where it isn't also a reactant, and the calculated solids and 100 Pa of O2 can make it up; RPBE's is often many powers of ten above the others', and can give false etching), and the face keeps its structure. In a cycle, residues stay on top and block the face, and a solid that their chemical potentials favour is only noted. The precursor was also run by itself, on the steps that all its cycles on this face share, and once more with its metal's carbides, nitrides, oxides and phosphides free to grow and one atomic layer of the film within reach. Any carbon of its own can also become graphite, with no barrier, in a third such run, and in no other. In those three its own O, and its N except on a nitride, are crowded as its other fragments are. No other solid has a surface of its own, so the model can miss the growth of an oxide that ends a real window. The cycles ended sooner only where they repeated exactly, or were very slow to integrate. Any others are marked as still changing if their deposit varied by over 5% plus 0.005 atoms a nm² in the last 30, unless they swing. A swing's mean can depend on the time steps. The metal and each calculated compound of the film's two elements can grow, with no barrier to nucleation or to mixing, though a bare metal atom reaches a compound only through its pure solid, and one atomic layer of the earlier film can react in each cycle, or in the whole of a reactant's run by itself. Many windows rest on that depth. Si or B that nothing takes up stays adsorbed, so its dose limits itself by assumption. Bare foreign adatoms that are under 1e-20 a site name no solid, unless the face also holds islands of them, or bare carbon chains.", "crowding": "A fragment's binding weakens as in DFT's layers of it, or of one with the same two or more atoms other than H, and steeply beyond the densest, which a small cell can make too sharp for a large ligand. Any other, and NH3, is raised by the layer's spreading pressure times its van der Waals footprint, and if it's volatile by at most its binding. Any attraction in DFT's layers is left out, unless single atoms gather into islands. A gas with a calculated vapour pressure counts as volatile above 1e-4 Pa, a sharp switch that can itself start or stop the growth. Only this cycle's own layers lend their curves, so another cycle on this face may crowd the same fragment differently. A molecule that may lie on top of the layer takes almost no room, so one that evaporates slowly can pile up past a layer. A metal complex's saddle is raised as its reactants are, and any other by the mean of its two sides. There are no hydrogen bonds between unlike species, so NH3 and H2O are hindered too much. In 5678 of our rev-vdW-DF2 calculations of a fragment or a saddle in a layer of another, made after this rule was chosen, the mean rise was 0.52 eV, and 0.80 eV by this rule, whose mean error was 0.50 eV (77% of the rises' mean size). 40% of those layers were of O, CO, Cl or F, and 75% on pure metals. A full layer can jam, since a step's products need their whole size in it, which can give a false lack of growth. Growth can be very sensitive to those sizes: making one residue 7% smaller cut one cycle's a hundredfold, and giving fragments that differ only in H their own sizes, in place of one, moved some onsets by over 200 K, in several functionals alike. The model also assumes that H crowds only H, that bare metal atoms crowd only each other, that a co-reactant's own O, N, halogen, Si, B, Al or Zn species crowd only each other (but for O beside a halide or oxide precursor), and that all the rest crowd each other. In DFT's layers those groups do crowd each other. The assumption stands in for a real layer's defects and for reactions on top of it, so the groups' amounts can add up to more than a real face holds. One further run has a single group."}, "checks_against_measurements": ["This model missed our pass mark against published processes (70% of each outcome right, and temperatures within 50 K, better than guessing their median and 75% in order). So did an earlier version, whose cases guided its changes. It ran at its own doses, on flat faces, and is fitted to no case, but wasn't built blind to any. Growth counted, self-limited or not, at any temperature that the paper tried, unless one foreign solid stayed favoured. The figures are rev-vdW-DF2's. Its new cases are too few for a pass. Of 6 processes that grew the metal, it grew it in 3, but all of those are just old cases with one more dose. In 6 that grew an oxide or a nitride, it grew no metal, but nothing else either. For 7 precursors, its temperatures of decomposition were a mean 219 K from the published ones (42% of the absolute temperature; +162 K with its sign), or 120 K (23%; +40 K) if their carbon can become graphite, against 85 K for guessing their median. Many of the published ones are only upper bounds, and one is disputed. On the old cases, which are no test of the changes, it grew the metal in 19 of the 24 that did (RPBE in 4, and rev-vdW-DF2 in 2 if every adsorbate crowds every other), and wrongly in 3 of the 11 that didn't. It was off by 78 K (16%; +58 K) in 18 lowest reported temperatures of growth, against 47 K for guessing, and by 267 K (50%; +255 K) in 8 of decomposition, or 126 K (24%; +37 K) with graphite, against 86 K. Temperatures outside 50 to 650 °C count as those ends, and without graphite 9 of the 15 precursors didn't decompose below 650 °C. Most of the processes that grew the metal burn the ligands of Ru, Rh or Ir, and none confirms the model's growth from a chloride, or of a silicide or an aluminide.", "The model also missed our pass mark on published processes for Co, Cu, Ni, Pt, W and four nitrides, with no silicide or aluminide among them. They were listed beforehand, but the model was then changed after runs on closely related cycles, and a few weren't calculated. In rev-vdW-DF2 it grew the metal in 13 of 15 that did (7 if every adsorbate crowds every other, and 4 in RPBE), though two of those were only a Cu precursor's own decomposition. The count stayed at 13 until more of nitrogen's steps were added, which made it 14, but that came after these results had been seen, so the gain is no test. It grew the metal in just 2 of 12 more that had been set aside as poorer tests. It grew a conducting nitride in 2 of 10 that did, and only from 450 °C. Of 28 that gave an oxide, another nitride or nothing, it wrongly grew the conductor in 11 (4 with that crowding), and nothing in 14. With O₂ or O₃ as the only co-reactant, all 12 processes of Co, Cu, Ni and W really gave oxides, but it gave the metal in 7. It was off by a mean 122 K (23% of the absolute temperature; +89 K with its sign) in 11 lowest reported temperatures of growth, most of all on the nitrides, against 79 K for guessing their median. In 11 temperatures of decomposition, many only bounds and none on Cu or Ni, it was off by 264 K (51%; +264 K), or 135 K (26%; +84 K) with graphite, against 66 K. Those figures count as 650 °C the 2 that didn't grow below that, and the 7 that didn't decompose (1 with graphite).", "Against the tabulated enthalpies of 26 whole reactions of 12 precursors (halides, carbonyls and RuO₄), for each molecule of precursor, the mean absolute error was 1.57 eV (47% of the mean size) in rev-vdW-DF2, 1.59 (47%) in r²SCAN+rVV10, 1.94 (57%) in optB88-vdW and 1.76 (52%) in RPBE. Every one was too far uphill in every method, so the methods' spread doesn't show this error. VASP repeated three of them in all but RPBE, and was a further 0.05 to 0.36 eV uphill (2% to 13% of the error). In rev-vdW-DF2, 93 differences between them of over 0.3 eV (5.1 on average) were 15% off, and 95% had the right sign. So rev-vdW-DF2 missed our pass mark (0.5 eV and 15%). For 3 that burn two precursors' ligands, the mean absolute error was 5.53 eV (8.9% of the mean size) in rev-vdW-DF2, 4.46 (7.1%) in r²SCAN+rVV10, 5.67 (9.1%) in optB88-vdW and 4.88 (7.8%) in RPBE. So rev-vdW-DF2 missed our pass mark (the same).", "Against 15 barriers of small molecules on Ru, Rh, Ir and NiAl, derived from measurements (three are those of functionals that match molecular beams, one of them RPBE), the mean absolute error was 0.41 eV (46% of the mean size) in rev-vdW-DF2, 0.50 (55%) in r²SCAN+rVV10, 0.35 (39%) in optB88-vdW and 0.16 (18%) in RPBE. On average rev-vdW-DF2 put the 7 from the gas 0.56 eV (77%) too low, the 5 splittings on the surface 0.29 eV (31%) too low and the 3 recombinations 0.28 eV (22%) too high. In rev-vdW-DF2, 29 differences between them of over 0.2 eV (0.87 on average) were 58% off, and 86% had the right sign. So rev-vdW-DF2 missed our pass mark (0.2 eV and 25%, with differences under 50% off and 85% right in sign). RPBE met it. Trends between faces are barely tested. No measured case had a halogen, a precursor or a large ligand, or was on Mo or a silicide.", "Against 9 binding energies of H, O and small molecules on Ru, Rh and Ir, derived from measurements, the mean absolute error was 0.33 eV (29% of the mean size) in rev-vdW-DF2, 0.49 (43%) in r²SCAN+rVV10, 0.33 (29%) in optB88-vdW and 0.29 (25%) in RPBE. In rev-vdW-DF2, all of them were too strong. RPBE's error is mostly that of NH₃ and two alkanes, which it binds too weakly or not at all. In rev-vdW-DF2, 7 differences between them of over 0.2 eV (0.61 on average) were 25% off, and 100% had the right sign. So rev-vdW-DF2 missed our pass mark (0.2 eV and 25%, with differences under 50% off and 85% right in sign). Trends between faces are barely tested. No measured case had a halogen, a precursor or a large ligand, or was on Mo or a compound."], "this_network": {"fragments": 25, "steps": {"with a saddle": 31, "with no saddle on their lowest proposed path": 1, "dropped, since a fragment of theirs falls apart by itself": 2}, "layers": 7}, "how_steps_are_given": "Each functional's list is the reaction energy and the barrier (electronic, in eV), and log10 of the rate constant per second at 200, 300 and 400 °C. All are for the bare face, and count from reactants that lie apart, so crowding changes them. A rate is the constant times each reactant's coverage, and a landing's is for one site at its dose's pressure. The bonds and the prefactor are rev-vdW-DF2's, and the prefactor goes with the electronic barrier at 300 °C. The lists of fastest steps rank only scissions, chosen transfers and desorption, and not additions or most other reverse steps, which may be faster.", "cycle": {"simulation": "rev-vdW-DF2's at 200 °C", "outcome": "self-limited growth, off the film's composition", "its last cycle's balance for each Co atom, to two figures, without traces but with side reactions, which an endless supply of gas can make huge": "0.47 [CoCl2]2(g) + 0.058 CoCl2(g) + 0.96 Si2Cl6(g) + 0.9 H2(g) → 0.066 Co2Si(s) + 0.87 Co(s) + 1.1 SiCl4(g) + 0.73 SiHCl3(g) + 1.1 HCl(g)", "route": "One closed route along that cycle's net flows, for one unit of Co. Others run beside it, so its net reaction needn't be the balance. On balance this route takes up no H2.", "net": {"reaction": "1/2 [CoCl2]2(g) + Si2Cl6(g) → Co(s) + 2 SiCl4(g)", "electronic energy, and free energy at 200, 300 and 400 °C with each gas at 1 bar, in eV": {"rev-vdW-DF2": [-2.29, -2.34, -2.35, -2.35], "r²SCAN+rVV10": [-1.92, -1.98, -1.99, -1.99], "optB88-vdW": [-2.14, -2.2, -2.2, -2.21], "RPBE": [-1.89, -1.95, -1.95, -1.96]}, "agreement": "The functionals agree on the sign at 300 °C, where they differ by up to 0.40 eV, or 19% of its mean size.", "by_other_methods": {"about": "Enthalpy at 298 K, partly from measurement. The gases and the solid's free atoms are in each method, in Gaussians, with rev-vdW-DF2's vibrations. The atoms condense by their elements' measured enthalpies of sublimation (CRC Handbook, 2000), and a compound forms from its elements in rev-vdW-DF2. It has no spin–orbit coupling, whose lowering of a heavy atom would put deposition further downhill. No rate or simulation uses it. Against the tabulated enthalpies of 12 reductions of gaseous halides and oxides by H₂, the mean absolute error was 0.46 eV (20% of the mean size) in ωB97M-V, 0.55 (23%) in ωB97M(2) and 0.35 (15%) in CCSD(T). So ωB97M-V missed our pass mark (0.5 eV and 15%). On the 26 reactions by which the slabs' methods were checked, the mean absolute error was 0.72 eV (21% of the mean size) in ωB97M-V, 0.85 (25%) in ωB97M(2) and 0.32 (9.4%) in CCSD(T). On the 3 that burn ligands, the mean absolute error was 1.68 eV (2.7% of the mean size) in ωB97M-V, 1.68 (2.7%) in ωB97M(2) and 0.32 (2.1%) in CCSD(T) (on the 1 that gave a value). No scored case had Rh or Ir. The double hybrid ωB97M(2) can break down on Ni and Co complexes: it gives 4.0 eV for Ni(CO)4 → Ni + 4 CO, over twice CCSD(T)'s 1.9. No scored case had Co.", "enthalpy_at_25_°C_eV": {"ωB97M-V": -2.01, "ωB97M(2)": -1.86}}}, "doses": [{"dose": "CoCl2", "sum": "1/2 [CoCl2]2(g) → Co(s) + 2 Cl*", "steps": [{"step": "[CoCl2]2(g) → 2 CoCl2*", "times": "1/2", "rev-vdW-DF2": [-5.48, 0.0, 3.7, 3.6, 3.3], "r²SCAN+rVV10": [-4.46, 0.0, 3.7, 3.5, 2.7], "optB88-vdW": [-5.31, 0.0, 3.7, 3.6, 3.1], "RPBE": [-3.5, 0.0, 3.1, 1.4, 0.1]}, {"step": "CoCl2* → CoCl* + Cl*", "rev-vdW-DF2": [-0.86, 0.24, 11.1, 11.6, 11.9], "r²SCAN+rVV10": [-1.0, 0.1, 12.6, 12.8, 12.9], "optB88-vdW": [-0.68, 0.35, 10.0, 10.6, 11.1], "RPBE": [-0.76, 0.34, 10.1, 10.7, 11.2], "bonds_at_the_saddle": "Co–Cl 2.44 Å", "log10_prefactor": 13.7}, {"step": "CoCl* → Co* + Cl*", "rev-vdW-DF2": [-0.51, 0.05, 11.8, 11.8, 11.9], "r²SCAN+rVV10": [-0.54, 0.11, 11.1, 11.3, 11.4], "optB88-vdW": [-0.54, 0.0, 12.3, 12.3, 12.3], "RPBE": [-0.55, 0.0, 12.5, 12.5, 12.4], "bonds_at_the_saddle": "Co–Cl 2.80 Å", "log10_prefactor": 12.3}, {"step": "Co* → Co(s)", "reaction_energy_eV": {"rev-vdW-DF2": 1.18, "r²SCAN+rVV10": 1.08, "optB88-vdW": 1.07, "RPBE": 1.26}}]}, {"dose": "Si2Cl6", "sum": "Si2Cl6(g) + 2 Cl* → 2 SiCl4(g)", "steps": [{"step": "Si2Cl6(g) → Si2Cl6*", "rev-vdW-DF2": [-0.58, 0.0, 4.7, 4.7, 4.6], "r²SCAN+rVV10": [-0.68, 0.0, 4.7, 4.7, 4.6], "optB88-vdW": [-0.75, 0.0, 4.7, 4.7, 4.6], "RPBE": [0.61, 0.61, -6.4, -5.1, -4.1]}, {"step": "Si2Cl6* → 2 SiCl3*", "note": "Its top is the highest of several saddles.", "rev-vdW-DF2": [-1.6, 0.36, 8.3, 9.0, 9.4], "r²SCAN+rVV10": [-1.75, 0.44, 7.5, 8.3, 8.8], "optB88-vdW": [-1.42, 0.42, 7.7, 8.4, 9.0], "RPBE": [-1.22, 0.67, 5.0, 6.2, 7.1], "bonds_at_the_saddle": "Si–Si 2.40 Å", "log10_prefactor": 12.1}, {"step": "SiCl3* + Cl* → SiCl4*", "times": "2", "rev-vdW-DF2": [0.99, 1.46, -3.2, -0.5, 1.4], "r²SCAN+rVV10": [1.09, 1.69, -5.7, -2.5, -0.3], "optB88-vdW": [0.89, 1.39, -2.5, 0.1, 1.9], "RPBE": [0.53, 1.34, -1.9, 0.6, 2.3], "bonds_at_the_saddle": "Si–Cl 2.06 Å", "log10_prefactor": 12.3}, {"step": "SiCl4* → SiCl4(g)", "times": "2", "rev-vdW-DF2": [0.42, 0.42, 11.8, 12.4, 12.7], "r²SCAN+rVV10": [0.51, 0.51, 10.9, 11.6, 12.1], "optB88-vdW": [0.53, 0.53, 10.6, 11.4, 11.9], "RPBE": [-0.26, 0.0, 13.0, 13.1, 13.1], "log10_prefactor": 16.1}]}]}, "competing_reactions": {"fastest_steps_of_each_reactant_and_ligand": {"CoCl2*": [{"step": "CoCl2* → CoCl* + Cl*", "values": "as above"}, {"step": "CoCl2* + Si* → CoCl* + SiCl*", "note": "Its top is the highest of several saddles.", "rev-vdW-DF2": [-1.29, 0.44, 8.3, 9.1, 9.6], "r²SCAN+rVV10": [-1.47, 0.61, 6.4, 7.5, 8.3], "optB88-vdW": [-1.0, 0.42, 8.5, 9.2, 9.8], "RPBE": [-1.36, 0.44, 8.2, 9.0, 9.6], "bonds_at_the_saddle": "Co–Cl 2.17 Å, Cl–Si 2.92 Å", "log10_prefactor": 12.9}, {"step": "CoCl2* + H* → CoCl* + HCl*", "rev-vdW-DF2": [0.23, -2.9, 0.3, 2.6], "r²SCAN+rVV10": [0.31, 1.67, -2.6, 0.6, 2.8], "optB88-vdW": [0.37, 1.64, -2.3, 0.8, 3.0], "RPBE": [0.16, 1.25, 1.9, 4.3, 6.0], "bonds_at_the_saddle": "Co–Cl 3.73 Å, Cl–H 1.30 Å", "log10_prefactor": 15.3}, {"step": "CoCl2* → CoCl2(g)", "rev-vdW-DF2": [3.52, 3.52, -18.9, -12.5, -8.1], "r²SCAN+rVV10": [2.94, 2.94, -12.7, -7.4, -3.7], "optB88-vdW": [3.4, 3.4, -17.6, -11.5, -7.2], "RPBE": [2.27, 2.27, -5.7, -1.6, 1.2], "log10_prefactor": 18.4}], "Si2Cl6*": [{"step": "Si2Cl6* → Si2Cl6(g)", "rev-vdW-DF2": [0.58, 0.58, 11.5, 12.4, 12.9], "r²SCAN+rVV10": [0.68, 0.68, 10.5, 11.5, 12.2], "optB88-vdW": [0.75, 0.75, 9.7, 10.9, 11.7], "RPBE": [-0.61, 0.0, 13.0, 13.1, 13.1], "log10_prefactor": 17.5}, {"step": "Si2Cl6* → SiCl2SiCl3* + Cl*", "note": "Its top is the highest of several saddles.", "rev-vdW-DF2": [-1.22, 0.36, 8.4, 9.0, 9.5], "r²SCAN+rVV10": [-1.34, 0.43, 7.6, 8.4, 8.9], "optB88-vdW": [-1.11, 0.42, 7.8, 8.5, 9.1], "RPBE": [-0.83, 0.66, 5.2, 6.4, 7.2], "bonds_at_the_saddle": "Cl–Si 2.17 Å", "log10_prefactor": 12.2}, {"step": "Si2Cl6* → 2 SiCl3*", "values": "as above"}], "H2*": [{"step": "H2* → 2 H*", "rev-vdW-DF2": [-0.13, 0.21, 12.0, 12.3, 12.5], "r²SCAN+rVV10": [-0.29, 0.2, 12.2, 12.5, 12.7], "optB88-vdW": [-0.09, 0.25, 11.7, 12.0, 12.3], "RPBE": [-0.07, 0.24, 11.8, 12.1, 12.3], "bonds_at_the_saddle": "H–H 1.38 Å", "log10_prefactor": 14.2}, {"step": "H2* → H2(g)", "rev-vdW-DF2": [0.39, 0.39, 11.3, 11.8, 12.2], "r²SCAN+rVV10": [0.52, 0.52, 9.9, 10.7, 11.2], "optB88-vdW": [0.36, 0.36, 11.6, 12.1, 12.4], "RPBE": [0.22, 0.22, 13.0, 13.1, 13.1], "log10_prefactor": 15.3}, {"step": "H2* + Cl* → HCl* + H*", "rev-vdW-DF2": [0.96, 1.17, 1.2, 3.2, 4.6], "r²SCAN+rVV10": [1.02, 1.33, -0.6, 1.8, 3.4], "optB88-vdW": [0.96, 1.17, 1.2, 3.2, 4.6], "RPBE": [0.85, 1.12, 1.6, 3.6, 5.0], "bonds_at_the_saddle": "H–H 0.97 Å, H–Cl 1.62 Å", "log10_prefactor": 13.5}]}, "the_precursor_alone": {"about": "One dose and purge of the precursor on the clean face at 400 °C, in rev-vdW-DF2's simulation.", "gases_given_off_less_taken_up_per_nm2": {"CoCl2(g)": -14, "Cl2(g)": 14, "[CoCl2]2(g)": -11, "SiCl4(g)": 9.7, "SiCl2(g)": 0.32}, "left_on_each_nm2": {"Co*": 5.0, "CoCl*": 4.9, "Cl*": 0.1}, "doubt": "For its gases to leave at 400 °C, the model's crowding has to weaken their binding: Cl2's by at least 1.6 eV. On a real face they may stay, or react in another way.", "one_of_its_routes": "CoCl2(g) → Co(s) + Cl2(g)", "steps": [{"step": "CoCl2(g) → CoCl2*", "rev-vdW-DF2": [-3.52, 0.0, 1.3, 2.7, 3.5], "r²SCAN+rVV10": [-2.94, 0.0, 2.1, 3.2, 3.7], "optB88-vdW": [-3.4, 0.0, 3.0, 3.6], "RPBE": [-2.27, 0.0, 3.7, 3.8, 3.8]}, {"step": "CoCl2* → CoCl* + Cl*", "values": "as above"}, {"step": "CoCl* → Co* + Cl*", "values": "as above"}, {"step": "2 Cl* → Cl2(g)", "note": "No minimum was found for Cl2*, whose pieces stand for it.", "rev-vdW-DF2": [3.93, 3.93, -25.5, -18.3, -13.3], "r²SCAN+rVV10": [4.42, 4.42, -30.7, -22.6, -17.0], "optB88-vdW": [3.95, 3.95, -25.8, -18.6, -13.5], "RPBE": [3.21, 3.21, -17.9, -12.1, -8.0], "log10_prefactor": 16.2}, {"step": "Co* → Co(s)", "values": "as above"}]}, "by_thermodynamics": {"about": "Each reactant's most favourable overall reaction by itself or with the film, whatever its rate, among the calculated solids and this network's gases, by rev-vdW-DF2's free energy at 300 °C.", "CoCl2": {"reaction": "3 CoSi2(s) + [CoCl2]2(g) → 5 CoSi(s) + SiCl4(g)", "electronic energy, and free energy at 200, 300 and 400 °C with each gas at 1 bar, in eV": {"rev-vdW-DF2": [-6.18, -5.7, -5.6, -5.5], "r²SCAN+rVV10": [-4.84, -4.35, -4.26, -4.16], "optB88-vdW": [-5.68, -5.19, -5.1, -5.0], "RPBE": [-5.32, -4.83, -4.74, -4.64]}, "agreement": "The functionals agree on the sign at 300 °C, where they differ by up to 1.34 eV, or 27% of its mean size."}, "Si2Cl6": {"reaction": "Si2Cl6(g) → 1/2 Si(s) + 3/2 SiCl4(g)", "electronic energy, and free energy at 200, 300 and 400 °C with each gas at 1 bar, in eV": {"rev-vdW-DF2": [-0.11, -0.37, -0.41, -0.46], "r²SCAN+rVV10": [-0.16, -0.42, -0.46, -0.51], "optB88-vdW": [-0.07, -0.33, -0.38, -0.42], "RPBE": [-0.11, -0.38, -0.42, -0.47]}, "agreement": "The functionals agree on the sign at 300 °C, where they differ by up to 0.08 eV, or 19% of its mean size."}, "H2": "none"}, "decomposition_in_the_gas": {"method": "Single points in Gaussian bases in our DFT code, on PBE0-D3(BJ) structures, for the single steps that a search with the learned potential OrbMol-v2 found likeliest. Saddles have transition-state theory's rates, and bonds that break without one a ceiling, from rejoining at every collision. The rates are for 10 Pa of the vapour in 100 Pa of N2, and are forward ones alone, so less is lost where the products rejoin. Surfaces, chains and routes of several steps aren't counted, and can be far faster. Against 5 measured rates of silanes' and aluminium alkyls' eliminations at high pressure, the rates were off by a mean factor of 18.1 in ωB97M-V, 19.8 in PBE0-D3(BJ) and 86.0 in r²SCAN-D4. As free-energy barriers, in ωB97M-V, 8 differences between them of over 0.2 eV (0.68 on average) were 29% off, and 100% had the right sign. So ωB97M-V missed our pass mark (tenfold, with differences under 50% off and 85% right in sign). No transition metal's rate was checked, nor the slowing at low pressure. These rates aren't in the simulation.", "CoCl2": {"fastest_at_400_°C": "CoCl2 → CoCl + Cl", "doubts": ["The splitting of Co2Cl4 isn't counted as decomposition. In ωB97M-V, under 0.1% of the formula units in 10 Pa are single CoCl2 at 100 °C, and 99.2% at 400 °C. The total lacks their reactions with each other, and the oligomers' own channels."], "log10 of a ceiling on the calculated channels' forward rate per second at 200, 300 and 400 °C": {"ωB97M-V": [-34.8, -26.1, -20.5], "PBE0-D3(BJ)": [-35.9, -26.8, -21.1], "r²SCAN-D4": [-36.8, -27.6, -21.7], "ωB97M(2)": [-34.3, -25.6, -20.1], "CCSD(T)": [-36.7, -27.6, -21.9]}}, "Si2Cl6": {"fastest_at_400_°C": "Si2Cl6 → SiCl4 + SiCl2", "log10 of the calculated channels' forward rate per second at 200, 300 and 400 °C": {"ωB97M-V": [-7.2, -3.5, -1.0], "PBE0-D3(BJ)": [-7.7, -3.9, -1.3], "r²SCAN-D4": [-7.7, -4.0, -1.3], "ωB97M(2)": [-8.3, -4.4], "CCSD(T)": [-8.8, -4.8, -2.1]}}, "H2": {"fastest_at_400_°C": "H2 → 2 H", "log10 of a ceiling on the calculated channels' forward rate per second at 200, 300 and 400 °C": {"ωB97M-V": [-39.8, -31.6, -25.8], "PBE0-D3(BJ)": [-38.0, -30.1, -24.5], "r²SCAN-D4": [-39.4, -31.3, -25.6], "ωB97M(2)": [-39.8, -31.6, -25.8], "CCSD(T)": [-40.2, -31.9, -26.1]}}}}, "simulated_growth": {"about": "Simulated every 25 °C. Growth is the metal's atoms a nm² in the last cycle, and counts from 0.15. It's unlimited, as in chemical vapour deposition, if it's over 30 or if a dose of the precursor by itself still deposits over a quarter as much after 200 to 1,900 s of it, on the shared steps, which lack any traps or routes that this cycle's add. That deposit may then still be changing, by tenfold or more. What one reactant deposits otherwise is named at about that share, and etching is a net loss of the metal. Such rates assume an endless supply of gas. Self-limited growth needn't be saturated, since the cycle may clear the residues that stop a reactant by itself. A window is where growth is self-limited, the metal's share of the deposit is within 9 at.% of the film's, the precursor doesn't go on depositing with its residues, and no foreign solid is named. One is named only if it's favoured at the end of every dose (in unlimited growth, of the precursor's), among the elements and the incomplete set of compounds, nearly all binary, that were calculated. The face also has to hold over one atom a nm² of each of its foreign elements, even if only in whole ligands, so a solid may be favoured within a window too. Of several, the one that gains most for each of its atoms is named, though another may be more stable. All four functionals put every checked deposition from a halide, a carbonyl or RuO4 too far uphill, by about half of its enthalpy's mean size, so a lack of growth, or etching, may be false even where they agree.", "doubt": "For this halide the functionals may err downhill. rev-vdW-DF2's enthalpy of 1/2 [CoCl2]2(g) → Co(s) + Cl2(g) at 25 °C is 0.99 eV, 40% under ωB97M-V's 1.66 (which uses the metal's measured sublimation), and optB88-vdW's is near it. So their growth, above all by the precursor alone, may be false or begin too cold. Any metal from the precursor by itself grows at this compound face's rates, though it would soon cover the face, so such growth may be false. In rev-vdW-DF2 CoCl2's dose is over 10,000 times its vapour pressure at 50 to 225 °C, so it would probably just condense there. The model doesn't let it, so any growth there may be false. In rev-vdW-DF2 at 275 to 400 °C a dose converts or removes nearly all of the main solid in the one layer within reach, so with a deeper reach it might go on.", "rev-vdW-DF2": {"outcomes": {"50 to 250 °C": "self-limited growth, off the film's composition", "375 to 575 °C": "unlimited growth, off the film's composition; a dose converts or removes nearly all of the main solid within reach, so the amounts may depend on that assumed depth", "600 to 625 °C": "unlimited growth, off the film's composition"}, "°C": [100, 150, 200, 250, 300, 350, 400], "Co in a cycle": [3.5, 2.8, 3.0, 4.0, 10, 24, 34], "Si in a cycle": [0.0052, 0.35, 0.2, 0.51, 4.6, 24, 34], "Co from the precursor alone": [0.0058, 0, 0.02, 0.19, 1.2, 5.0, 14]}, "r²SCAN+rVV10": {"outcomes": {"50 °C": "no growth of CoSi2, with solid CoCl2 favoured", "75 to 325 °C": "self-limited growth, off the film's composition", "350 to 575 °C": "self-limited growth, off the film's composition; a dose converts or removes nearly all of the main solid within reach, so the amounts may depend on that assumed depth", "600 to 650 °C": "etching; a dose converts or removes nearly all of the main solid within reach, so the amounts may depend on that assumed depth"}, "°C": [100, 150, 200, 250, 300, 350, 400], "Co in a cycle": [2.7, 3.6, 3.3, 3.2, 3.9, 6.3, 9.6], "Si in a cycle": [0, 0.025, 0.23, 0.28, 0.53, 1.9, 7.7], "Co from the precursor alone": [0, 0.008, 0, 0, 0, 0, 0], "still_changing_in_the_last_cycle": "50 °C", "at_50_°C_where_the_cycles_give_no_growth": {"left_on_each_nm2": {"Cl*": 9.6, "Co*": 5.0, "SiCl3*": 3.3, "CoCl*": 0.17}, "most_limiting_step": "CoCl* + H* → Co* + HCl*, in the dose and purge of H2. Its barrier on the bare face is 0.93 eV. Made ten times faster both ways, it raises the growth a few cycles later from 0.085 to 2.4, the most of 7 tried that pile up no residue. Over the last 20 of 200 more cycles the mean growth is 2.4 with that haste, and 0.087 without. It makes a bare adatom, which real growth may not need."}}, "optB88-vdW": {"°C": [100, 150, 200, 250, 300, 350, 400], "Co in a cycle": [3.1, 2.5, 2.3, 6.7, 18, 22, 19], "Si in a cycle": [0, 0.03, 0.069, 18, 22, 19], "Co from the precursor alone": [0, 0, 0, 0.0095, 0.072, 0.36, 1.1]}, "RPBE": {"outcomes": {"50 to 350 °C": "no growth of CoSi2", "375 to 650 °C": "self-limited growth, off the film's composition"}, "°C": [100, 150, 200, 250, 300, 350, 400], "Co in a cycle": [0.0098, 0.0067, 0.0076, 0.032, 0.013, 0.086, 0.52], "Si in a cycle": [0, 0, 0, -0.013, 0, 0, 0], "Co from the precursor alone": [0, 0, 0, 0.024, 0, 0, 0], "earlier_cycles_that_did_grow_where_the_last_doesn't,_if_ten_or_more": {"175 °C": 12, "300 °C": 18}, "at_350_°C_where_the_cycles_give_no_growth": {"left_on_each_nm2": {"Co*": 5.0, "CoCl*": 4.8}, "most_limiting_step": "CoCl* + H* → Co* + HCl*, in the dose and purge of H2. Its barrier on the bare face is 0.59 eV. Made ten times faster both ways, it raises the growth a few cycles later from 0.086 to 0.22, the most of 3 tried that pile up no residue. Over the last 20 of 200 more cycles the mean growth is 0.22 with that haste, and 0.086 without. It makes a bare adatom, which real growth may not need."}}, "rev-vdW-DF2, if every adsorbate crowds every other": {"50 to 125 °C": "no growth of CoSi2, with solid CoCl2 favoured", "150 to 175 °C": "no growth of CoSi2", "200 to 275 °C": "self-limited growth, off the film's composition", "300 to 650 °C": "unlimited growth, off the film's composition"}, "rev-vdW-DF2, if a metal atom can join or leave the film with one halogen, as at a kink": {"50 to 250 °C": "self-limited growth, off the film's composition", "275 to 350 °C": "self-limited growth, off the film's composition; a dose converts or removes nearly all of the main solid within reach, so the amounts may depend on that assumed depth", "375 to 575 °C": "unlimited growth, off the film's composition; a dose converts or removes nearly all of the main solid within reach, so the amounts may depend on that assumed depth", "600 to 625 °C": "unlimited growth, off the film's composition", "650 °C": "etching; a dose converts or removes nearly all of the main solid within reach, so the amounts may depend on that assumed depth"}}, "one_simulated_cycle": {"about": "Cycle 7 of rev-vdW-DF2's simulation at 200 °C, on each nm². Only the largest amounts are given.", "doses": [{"dose": "CoCl2", "gases_given_off_less_taken_up": {"[CoCl2]2(g)": -1.4, "SiCl4(g)": 0.93, "CoCl2(g)": -0.17, "Cl2(g)": 0.02}, "left_after_its_purge": {"Co*": 5.0, "Cl*": 4.5, "CoCl*": 2.7}, "change_in_solids": {"Co(s)": 7.1, "Co2Si(s)": -0.92}}, {"dose": "Si2Cl6", "gases_given_off_less_taken_up": {"Si2Cl6(g)": -2.9, "SiCl4(g)": 2.4}, "left_after_its_purge": {"Co*": 5.0, "CoCl*": 5.0, "SiCl3*": 3.2}, "change_in_solids": {"Co(s)": -2.4, "Co2Si(s)": 0.056}}, {"dose": "H2", "gases_given_off_less_taken_up": {"HCl(g)": 3.2, "H2(g)": -2.7, "SiHCl3(g)": 2.2}, "left_after_its_purge": {"Co*": 5.0, "CoCl*": 5.0}, "change_in_solids": {"Co(s)": -2.1, "Co2Si(s)": 1.1}}]}, "simulated_window_up_to_400_°C": {"rev-vdW-DF2": "none", "r²SCAN+rVV10": "none", "optB88-vdW": "none", "RPBE": "none", "agreement": "No functional has one.", "rev-vdW-DF2, if every adsorbate crowds every other": "none", "rev-vdW-DF2, if a metal atom can join or leave the film with one halogen, as at a kink": "none", "self-limited growth, without the window's other conditions": {"rev-vdW-DF2": "50 to 350 °C", "r²SCAN+rVV10": "75 to 400 °C", "optB88-vdW": "50 to 400 °C", "RPBE": "375 to 400 °C"}}}